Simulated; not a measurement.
{"formula": "CsCl", "space_group": "Pm-3m", "property": "the electronic and static permittivities, Born charges and optical vibrations at Γ", "method": {"name": "the dielectric response, starting from the crystal as relaxed in PBE", "program": "our DFT code", "run_in": "PBE", "as_run": ["Our DFT code calculated the response to a field and the vibrations at Γ by perturbation theory in PBE, for the relaxed crystal."], "by_quantity": ["birefringence: PBE, of the electrons alone, at long wavelengths; in size", "refractive index: PBE, of the electrons alone, at long wavelengths"], "in_general": "Perturbation theory gives the electronic permittivity and, except in most magnets, the Born charges. Where it can't take the ground state's functional, another stands in. Harmonic vibrations give the ions' part. Against measurements, r²SCAN's electronic permittivity was typically 5% off (HSE06's 2%), at worst 31% high or 66% low, and the top frequency 3%. Across 120 crystals, r²SCAN's static permittivity was typically 4% off below 20, and 21% above. Our DFT code gives the electrons' response and force constants. A repeat uses VASP. Our own scripts take slopes where runs give only forces or Berry phases, impose symmetry and sum rules, find the modes, and apply Gonze and Lee's formulas."}, "notes": ["Our DFT code calculated the response to a field and the vibrations at Γ by perturbation theory in PBE, for the relaxed crystal."], "values": {"electronic_permittivity": 2.74, "static_permittivity": 10.3, "refractive_index": 1.655, "birefringence": 0, "lowest_optical_vibration_at_Γ_in_cm⁻¹": 74, "highest_vibration_at_Γ_without_the_longitudinal_shift_in_cm⁻¹": 74, "highest_vibration_at_Γ_with_the_longitudinal_shift_in_cm⁻¹": 143}, "structure": {"cell": {"a": 4.206}, "sites": [["Cs", "1a", 0, 0, 0], ["Cl", "1b", 0.5, 0.5, 0.5]], "relaxed_in": "PBE", "starting_structure": "a measured one from the Crystallography Open Database"}, "notes_on_the_results": {"notes": ["Electronic permittivity ε∞, with the ions held: 2.74. Well below the gap and above the vibrations, the mean gives a refractive index of 1.655.", "Born charges in e, as means over directions: Cs +1.32, Cl −1.32.", "Static permittivity, with the ions free and the cell held: 10.3. The ions' part comes from the vibration at 74 cm⁻¹, whose kinetic energy is 79% Cl and 21% Cs.", "Optical vibrations at Γ, without the longitudinal shift, in cm⁻¹: 74* (×3). Those marked * are infrared-active. With the field that a long polar wave brings, the highest frequency in any direction is 143 cm⁻¹."]}, "run_times": {"this_calculation": ["Our DFT code, PBE DFPT Γ-point phonons, permittivity and Born charges with their ground state (2 atoms, 128 k-points, 128-point k-mesh for the field's response in a reduced basis): 7 s on 4 vCPUs (Intel Xeon)."]}}